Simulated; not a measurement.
{"formula": "LiAlGe", "space_group": "F-43m", "property": "refractive index and optical absorption", "method": {"name": "r²SCAN by independent particles, moved to HSE06's gap, without excitons, local fields, phonons or spin–orbit coupling", "program": "dft", "known_error": "In our tests on 54 crystals with direct gaps over 1.2 eV, it missed the refractive index measured below the gap by 3% on average, while Abbe numbers were about a quarter too high, and absorption near the edge was often only half the measured."}, "caution": "Some of these results are doubtful; see the notes after them.", "structure": {"cell": {"a": 5.968}, "sites": [["Li", "4a", 0, 0, 0], ["Al", "4b", 0.5, 0.5, 0.5], ["Ge", "4c", 0.25, 0.25, 0.25]], "relaxed_in": "r²SCAN", "starting_structure": "a measured one from the Crystallography Open Database"}, "values": {"refractive_index_at_long_wavelengths": 3.62, "electronic_permittivity": 13.1, "refractive_index_at_589_nm": 4.57, "abbe_number": null, "onset_of_direct_absorption_at_1_per_μm_eV": 2.2, "onset_above_band_gap_eV": 1.78, "onset_of_direct_absorption_at_10_per_μm_eV": 2.38, "direct_absorption_at_589_nm_per_μm": 0, "efficiency_of_an_ideal_solar_cell_0.5_μm_thick_by_direct_absorption_percent": 1.3}, "ground_state": {"method": "r²SCAN", "program": "dft", "energy_above_hull_meV_per_atom": 0, "magnetic_order": "none"}, "notes_on_the_results": {"notes": ["Every transition is moved up by 0.20 eV, which makes the least direct gap 2.15 eV, as in HSE06. The band gap in HSE06 is 0.42 eV, and without phonons nothing is absorbed between the two.", "The transition across r²SCAN's least direct gap, at Γ, is allowed: its Kane energy 2|p|²/m is 17.34 eV, as a mean over polarisations. That is summed over the 3 transitions within about 0.03 eV of the lowest.", "Up to 9 eV, the mean ε₂, smoothed, has a peak of 46 at 3.8 eV.", "The index rises by 1.1248 from 656 to 486 nm, for an Abbe number of 3.2, which doesn't count, since the crystal absorbs at or near those wavelengths.", "Sunlight (AM1.5G) offers 66.8 mA/cm² above the band gap of 0.42 eV, of which a film 500 nm thick on a mirror, with no reflection at its front, absorbs 10.8 by direct transitions. With only the radiative loss of a perfect absorber with that gap, a film's efficiency would be 1.3%. With so indirect a gap a real film also absorbs with a phonon's help, as silicon does, and could be far more efficient.", "Spin–orbit coupling, which is left out, narrows the band gap by 0.07 eV, and may move the onsets by as much. The absorption at 589 nm could then be much stronger.", "The onsets share the error of HSE06's gap. In our tests on 27 semiconductors to which it gave under 1 eV, HSE06 missed the measured gap by 0.2 eV on average.", "The remaining notes are on the crystal's structure and ground state.", "Learned potentials relaxed some other structures of this formula and put them higher, and DFT didn't calculate them, so one may still be lower.", "In r²SCAN, a gap as narrow as this crystal's is often half the real one, or less."]}, "run_times": {"this_property": ["HSE06 single point with band energies (3 atoms, 7×7×7 k-mesh, bands at 2 k-points): 10 s on 16 vCPUs (AMD EPYC).", "r²SCAN single point with independent-particle optics, 2 runs (3 atoms, 9×9×9 k-mesh): 3 s (1 k-point for the optics, 6 empty bands) and 8 s (12 empty bands) on 4 vCPUs (AMD EPYC).", "Together these used 3.4 vCPU-minutes."]}}